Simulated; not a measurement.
{"step": "Al(CH3)F2* → AlF2* + CH3*", "face": "RuAl(110)", "about": "Part of a network of reactions for the thermal atomic layer deposition of RuAl on itself. The slab was cut from the crystal at rev-vdW-DF2's lattice (a = 2.993 Å), and is 6.3 Å thick, with its lowest 50% of atoms held and Al and Ru outermost. In rev-vdW-DF2 its surface energy is 42% above that of the lowest face that was tried, (100), at chemical potentials midway between those of the film's equilibria with its two neighbouring solids. In rev-vdW-DF2's tests of this slab with Cl, CO and an adatom, a finer k-mesh than the energies' moved an energy of adsorption by up to 0.007 eV (0.4%), a wider cell (where the site was the same) by 0.01 eV (0.6%), and more held layers by 0.05 eV (2.7%), where the percentages are of those energies' mean size. The clean slab has no moment in rev-vdW-DF2, but r²SCAN+rVV10 has a magnetic state that is 1 meV an atom lower, which isn't used.", "method": "Plane-wave PAW DFT in our DFT code. rev-vdW-DF2 made the structures and vibrations, from starts that learned potentials proposed, and r²SCAN+rVV10, optB88-vdW and RPBE are single points on those structures. optB88-vdW is close kin to rev-vdW-DF2, so their agreement shows little, and RPBE has no dispersion, so it binds large fragments too weakly. A star marks what is adsorbed. Each fragment is alone in its cell on a clean face, where a film that grows is crowded and rough. Energies are electronic, with no zero-point energy unless they say so. The slab is Al32Ru32, with its lowest 32 atoms held, in a cell of 1.01 nm² by 25 Å, with a dipole correction. Its k-mesh is 2×2 shifted for structures and 3×3 for energies, which are extrapolated from a Gaussian smearing of 0.2 eV. Each energy had a search for lower electronic states. rev-vdW-DF2's also tested for a magnet, and the other methods have spin only where it found one. Wavenumbers are with the slab held still, so by the reduced mass the stretch of a bond to one of its atoms is too low, by up to about half where that atom is much the lighter. Reactants and products are each at their lowest found, and apart, from runs that aren't among those timed here. Free molecules and solids were relaxed in rev-vdW-DF2 too, in cells and meshes of their own, and each method has one cutoff for them and the slab. Atoms count as bonded within 1.22 times the sum of their covalent radii plus 0.1 Å, and hollows of different stacking aren't told apart.", "search": "The learned potential PET-MAD began 18 scans and 40 guesses with the bonds half made, and refined the lowest, which it also tried at 24 other places. Another learned potential climbed from 32 copies of the lowest tops. DFT tried 2 of the lowest paths, and a lower one may exist. Moves between sites and conformers are taken to be faster than the step. One calculator jumped between all these structures, which is the likely cause of any warning on its trajectory's energy.", "known_errors": ["Against 15 barriers of small molecules on Ru, Rh, Ir and NiAl, derived from measurements (three are those of functionals that match molecular beams, one of them RPBE), the mean absolute error was 0.41 eV (46% of the mean size) in rev-vdW-DF2, 0.50 (55%) in r²SCAN+rVV10, 0.35 (39%) in optB88-vdW and 0.16 (18%) in RPBE. On average rev-vdW-DF2 put the 7 from the gas 0.56 eV (77%) too low, the 5 splittings on the surface 0.29 eV (31%) too low and the 3 recombinations 0.28 eV (22%) too high. In rev-vdW-DF2, 29 differences between them of over 0.2 eV (0.87 on average) were 58% off, and 86% had the right sign. So rev-vdW-DF2 missed our pass mark (0.2 eV and 25%, with differences under 50% off and 85% right in sign). RPBE met it. Trends between faces are barely tested. No measured case had a halogen, a precursor or a large ligand, or was on Mo or a silicide.", "In all 26 whole reactions that were checked against tabulated enthalpies (of metal halides, carbonyls and RuO₄), all four methods put the way from the gaseous precursor to the film too far uphill, by a mean 1.6 to 1.9 eV a molecule (47% to 57% of the mean size). Their spread doesn't show this error, and how it's shared among the steps is unknown.", "A random 162 steps were searched again on PET-MAD alone, about three times as hard and from another seed. In rev-vdW-DF2 its top was over 0.1 eV lower (about 14% of a typical barrier) in 24, and that much higher in 11. Only 10 of the lower ones were converged saddles that lead to the products, and those were at most 0.5 eV lower.", "As a test of the program alone, VASP made r²SCAN+rVV10 single points on the same structures for 1099 steps of smaller fragments without spin. Its barriers differed from our DFT code's by a mean 0.004 eV (0.6% of their mean size), and by at most 0.03."], "outcome": "The top is a saddle that was converged on DFT's forces, with a negative curvature along its mode. DFT relaxations from its two sides gave the structures before and after it. Those could stop at 0.05 eV/Å, so either may be a shelf and no true minimum.", "top_above_the_reactants_eV": {"rev-vdW-DF2": 0.01, "r²SCAN+rVV10": 0.02, "optB88-vdW": 0.02, "RPBE": 0.03, "range": "0.02 eV, of values near zero (0.01 eV without RPBE)"}, "top_above_the_free_molecule_eV": {"rev-vdW-DF2": -1.69, "r²SCAN+rVV10": -1.98, "optB88-vdW": -1.65, "RPBE": -0.78, "range": "1.20 eV, 79% of their mean size (0.33 eV without RPBE)", "signs": "agree"}, "reaction_energy_eV": {"rev-vdW-DF2": -0.09, "r²SCAN+rVV10": -0.07, "optB88-vdW": -0.01, "RPBE": 0.0, "range": "0.09 eV, of values near zero (0.08 eV without RPBE)", "signs": "too near zero to tell"}, "rates": {"about": "By transition-state theory, at kT/h over the highest in free energy of the top and the two sides, with no tunnelling, diffusion or count of equivalent paths. Where two fragments meet, a constant is per site, and is to be multiplied by both coverages. The adsorbate's atoms vibrate harmonically on a rigid slab, with imaginary modes and those under 50 cm⁻¹ raised to that, which understates the entropy of what is loosely bound.", "°C": [200, 300, 400], "forward": {"rev-vdW-DF2_zero_point_change_to_the_top_eV": -0.02, "rev-vdW-DF2_prefactor_over_the_top_at_300_°C_per_s": "2.4e+12", "log10_rate_constant_per_s": {"rev-vdW-DF2": [12.5, 12.5, 12.5], "r²SCAN+rVV10": [12.3, 12.4, 12.4], "optB88-vdW": [12.3, 12.3, 12.4], "RPBE": [12.2, 12.3, 12.3], "range": [0.3, 0.2, 0.2], "range_without_RPBE": [0.2, 0.2, 0.1]}}, "backward": {"rev-vdW-DF2_zero_point_change_to_the_top_eV": 0.04, "rev-vdW-DF2_prefactor_over_the_top_at_300_°C_per_s": "3.3e+12", "log10_rate_constant_per_s": {"rev-vdW-DF2": [11.0, 11.3, 11.5], "r²SCAN+rVV10": [11.1, 11.3, 11.5], "optB88-vdW": [11.8, 11.9, 12.0], "RPBE": [11.8, 11.9, 12.0], "range": [0.8, 0.6, 0.5], "range_without_RPBE": [0.8, 0.6, 0.5]}}, "from_the_gas": {"about": "Of an ideal gas that is trapped at every collision, and then either leaves or takes this step, on 15 sites a nm².", "collisions_per_site_and_s_at_10_Pa": [9000.0, 8200.0, 7600.0], "log10_chance_per_collision": {"rev-vdW-DF2": [0.0, 0.0, 0.0], "r²SCAN+rVV10": [0.0, 0.0, 0.0], "optB88-vdW": [0.0, 0.0, 0.0], "RPBE": [0.0, 0.0, -0.1], "range": [0.0, 0.0, 0.1], "range_without_RPBE": [0.0, 0.0, 0.0]}}}, "in_rev-vdW-DF2": {"apart": {"Al(CH3)F2*": "Al to 2 Al and 2 Ru; C to 1 Ru; F to 1 Al", "AlF2*": "Al to 2 Al and 2 Ru; F to 1 Al", "CH3*": "C to 1 Al and 2 Ru"}, "along_the_path": {"before": {"eV_against_the_top_on_the_structures_mesh": -0.01, "parting_Al1–C2_Å": 2.16, "bonded": "Al to 2 Al and 2 Ru; C to 1 Ru; F to 1 Al"}, "top": {"eV_against_the_top_on_the_structures_mesh": 0.0, "parting_Al1–C2_Å": 2.29, "bonded": "Al to 2 Al and 2 Ru; C to 1 Ru; F to 1 Al"}, "after": {"eV_against_the_top_on_the_structures_mesh": -0.18, "parting_Al1–C2_Å": 2.98, "bonded": "Al to 2 Al and 2 Ru; C to 2 Ru; H to 1 Ru; F to 1 Al"}}, "at_the_top": {"bonds_to_the_slab_Å": {"Al1–Ru(s)": [2.46, 2.61], "Al1–Al(s)": [2.72, 3.04], "C2–Ru(s)": [2.27], "F6–Al(s)": [2.0]}, "own_bonds_Å": {"Al1–C2": 2.29, "C2–H3": 1.1, "C2–H4": 1.11, "C2–H5": 1.11, "Al1–F6": 1.8, "Al1–F7": 1.67}, "bader_charge_e": -0.01, "bader_charges_e": {"Al1": 2.21, "C2": -0.46, "H3": 0.03, "H4": 0.0, "H5": 0.01, "F6": -0.94, "F7": -0.87}, "work_function_eV": {"clean": 4.91, "with_it": 5.37}, "d_band_centre_of_the_bonded_atoms_when_clean_eV": -0.83, "largest_move_of_a_slab_atom_Å": 0.18, "wavenumbers_cm-1": "70i 79 112 133 139 180 195 203 224 307 377 522 609 713 810 1214 1383 1396 2766 2886 2987", "structure_Å": "Al1 0.00 0.00 2.02; C2 1.16 1.97 2.26; H3 0.32 2.41 2.82; H4 1.90 2.79 2.14; H5 1.70 1.28 2.95; F6 1.39 -1.14 2.12; F7 -0.83 0.05 3.46; Al(s) -1.88 1.27 -0.01; Al(s) 1.57 -1.16 0.13; Ru(s) -1.08 -1.19 -0.04; Ru(s) 0.71 1.39 0.11"}}, "notes": ["No barrier was sought between the gas and its adsorbed state."], "run_times": ["a search for a fragment's poses with the learned potential PET-MAD (71 atoms): 452 s on 16 vCPUs (AMD EPYC).", "a search for a step's saddles with the learned potential PET-MAD (71 atoms): 606 s on 16 vCPUs (Intel Xeon).", "rev-vdW-DF2 search for a saddle and its ends in our DFT code, with the learned potential PET-MAD choosing the steps (71 atoms): 269 s on 16 vCPUs (AMD EPYC).", "rev-vdW-DF2 relaxation of a slab in our DFT code (64 atoms): 22 s on 16 vCPUs (AMD EPYC).", "rev-vdW-DF2 single point on a slab in our DFT code, with a search for lower electronic states, 3 runs (64 to 71 atoms): 15 to 615 s each on 16 vCPUs (AMD EPYC, Intel Xeon).", "r²SCAN+rVV10 single point on a slab in our DFT code, with a search for lower electronic states, 2 runs (64 to 71 atoms): 92 to 202 s each on 16 vCPUs (AMD EPYC, Intel Xeon).", "optB88-vdW single point on a slab in our DFT code, with a search for lower electronic states, 2 runs (64 to 71 atoms): 29 to 82 s each on 16 vCPUs (AMD EPYC, Intel Xeon).", "RPBE single point on a slab in our DFT code, with a search for lower electronic states, 2 runs (64 to 71 atoms): 24 to 30 s each on 16 vCPUs (AMD EPYC).", "searches for saddles and their ends with a learned potential, and not DFT (71 atoms): 16 s on one shared H100.", "rev-vdW-DF2 force constants of an adsorbate by finite differences in our DFT code, 2 runs (71 atoms): 183 to 265 s each on 16 vCPUs (AMD EPYC)."]}